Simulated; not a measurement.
{"formula": "CoSnGe", "space_group": "F-43m", "property": "orbital make-up of the electronic states", "method": {"name": "r²SCAN, with Löwdin's projections of the states", "program": "our DFT code", "known_error": "In our tests on 61 crystals, our DFT code and VASP agreed within 0.05 eV on a centre and 1 point on a share nine times in ten, but another choice of orbitals often changes a share by 10 to 60% of itself, and typically moves a centre by 0.1 eV, or by 0.3 for an early metal's d and 0.7 for a metal's p."}, "notes": ["Our DFT code projects the states on free atoms' orbitals, made orthogonal by Löwdin's method, and our own script averages over energy, so counts and shares are approximate.", "A shell's centre is the mean energy of the middle 80% of its filled states, over all its element's atoms, and its marks are the means around their 10% and 90% points. Its count includes its share of the bonds, so a formally empty shell has one too.", "Energies are from the Fermi level, and states are counted down to −12 eV, or −17 for Sn 5s, Sn 5p, Ge 4s and Ge 4p. A shell may have gaps between its marks, so its centre is a mean and needn't be a level. Weight in a distant band can pull a mark far out, and the centre too.", "Densities of states are of both spins, and are converged to about 5%, except beside narrow peaks and in dips. Those at the Fermi level are averaged over about 0.1 eV, so beside a steep edge they take in its tail.", "The rest of the states lies in shells that aren't named, such as most elements' outer s, or in no orbital, as between the atoms. Most metals' empty p shells aren't projected on, so their neighbours' counts and shares take in part of that weight.", "These states are calculated without spin–orbit coupling, which would split Sn 5p.", "The remaining notes are on the crystal's structure and ground state.", "r²SCAN puts the magnetic metals Cr, Fe and Co too low in energy beside many of their compounds, so one that has been made can seem unstable, most of all where that element is among its competing phases. r²SCAN puts grey tin, the reference for Sn, about 0.1 eV per atom too far below white tin, the metal (against the real difference in Mehl et al., arXiv:2010.07168). So a metal's formation energy can be about 0.1 eV too high for each Sn atom, as our fit to measured intermetallics also finds, with a wide scatter. That changes its energy above the hull only where elemental Sn is a competing phase."], "values": {"filled_shells": {"Co 3d": {"electrons_per_atom": 8.1, "centre_eV": -1.41, "lower_mark_eV": -3.3, "upper_mark_eV": -0.5}, "Sn 5s": {"electrons_per_atom": 1.3, "centre_eV": -7.7, "lower_mark_eV": -11.0, "upper_mark_eV": -3.2}, "Sn 5p": {"electrons_per_atom": 2.5, "centre_eV": -3.96, "lower_mark_eV": -9.6, "upper_mark_eV": -0.8}, "Ge 4s": {"electrons_per_atom": 1.5, "centre_eV": -8.68, "lower_mark_eV": -11.3, "upper_mark_eV": -3.5}, "Ge 4p": {"electrons_per_atom": 2.8, "centre_eV": -3.8, "lower_mark_eV": -8.1, "upper_mark_eV": -0.8}}, "states_at_the_fermi_level_per_eV_per_atom": 0.48, "mean_states_per_eV_per_atom_in_ranges_from_the_fermi_level": {"−1.5 to 0 eV": 1.48, "−0.3 to 0 eV": 0.71, "0 to 0.3 eV": 0.37, "0 to 1.5 eV": 0.33}, "shares_at_the_fermi_level_percent": {"Co 3d": 51, "Ge 4p": 21, "Sn 5p": 17, "Ge 4s": 3, "Sn 5s": 2, "the rest": 5}, "states_at_the_fermi_level_per_eV_per_atom_of_its_element": {"Co 3d": 0.74, "Sn 5s": 0.031, "Sn 5p": 0.25, "Ge 4s": 0.043, "Ge 4p": 0.3}}, "structure": {"cell": {"a": 5.891}, "sites": [["Co", "4a", 0, 0, 0], ["Sn", "4c", 0.25, 0.25, 0.25], ["Ge", "4d", 0.75, 0.75, 0.75]], "relaxed_in": "r²SCAN", "starting_structure": "a calculated one from the Alexandria database"}, "ground_state": {"method": "r²SCAN", "program": "our DFT code", "energy_above_hull_meV_per_atom": 145, "magnetic_order": "none"}, "notes_on_the_results": {"notes": ["Within 1.5 eV of the Fermi level the density of states, per eV and atom and averaged over about 0.1 eV, is highest (3.23) at −1.15 eV. It stays above half of that from −1.38 to −0.98 eV. Within 1.5 eV of the Fermi level it is lowest (0.23) at +0.60 eV."]}, "run_times": {"this_property": ["Our DFT code, r²SCAN single point with density of states (3 atoms, 10×10×10 k-mesh, 19×19×19 k-mesh for the density of states): 15 s on 4 vCPUs (AMD EPYC)."]}}